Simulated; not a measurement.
{"formula": "CdReO4Br", "space_group": "C2/m", "property": "orbital make-up of the electronic states", "method": {"name": "r²SCAN, with Löwdin's projections of the states", "program": "our DFT code", "known_error": "In our tests on 61 crystals, our DFT code and VASP agreed within 0.05 eV on a centre and 1 point on a share nine times in ten, but another choice of orbitals often changes a share by 10 to 60% of itself, and typically moves a centre by 0.1 eV, or by 0.3 for an early metal's d and 0.7 for a metal's p."}, "notes": ["Our DFT code projects the states on free atoms' orbitals, made orthogonal by Löwdin's method, and our own script averages over energy, so counts and shares are approximate.", "A shell's centre is the mean energy of the middle 80% of its filled states, over all its element's atoms, and its marks are the means around their 10% and 90% points. Its count includes its share of the bonds, so a formally empty shell has one too.", "What a shell has below the lowest energy that is counted, as in the 2s bands of N, O and F, is left out, so its count can be short.", "In our tests against measurement (in arXiv:1505.05245 and arXiv:2007.11150), r²SCAN put the d states of Zn and Cd 1.6 to 3.2 eV too high.", "Energies are from the valence-band top, and states are counted down to −12 eV, or −17 for Cd 4d. A shell may have gaps between its marks, so its centre is a mean and needn't be a level. Weight in a distant band can pull a mark far out, and the centre too.", "The shares of the highest filled and the lowest empty state are means over any states that are degenerate with them. Those within 0.3 eV can differ, since a flatter band nearby can outweigh that state.", "The rest of the states lies in shells that aren't named, such as most elements' outer s, or in no orbital, as between the atoms. Most metals' empty p shells aren't projected on, so their neighbours' counts and shares take in part of that weight.", "These states are calculated without spin–orbit coupling, which would split Br 4p and Re 5d.", "The remaining notes are on the crystal's structure and ground state.", "The gap in r²SCAN is typically 20 to 30% too narrow, by our tests."], "values": {"filled_shells": {"Cd 4d": {"electrons_per_atom": 10.0, "centre_eV": -7.02, "lower_mark_eV": -7.5, "upper_mark_eV": -5.5}, "Re 5d": {"electrons_per_atom": 3.8, "centre_eV": -5.69, "lower_mark_eV": -6.9, "upper_mark_eV": -5.0}, "O 2p": {"electrons_per_atom": 4.8, "centre_eV": -3.61, "lower_mark_eV": -6.3, "upper_mark_eV": -2.0}, "Br 4p": {"electrons_per_atom": 5.6, "centre_eV": -1.04, "lower_mark_eV": -2.8, "upper_mark_eV": -0.2}}, "shares_within_0.3_eV_of_the_valence_band_top_percent": {"Br 4p": 96, "O 2p": 2, "Cd 4d": 1, "the rest": 1}, "shares_within_0.3_eV_of_the_conduction_band_bottom_percent": {"Re 5d": 48, "O 2p": 43, "Br 4p": 1, "the rest": 8}, "shares_of_the_highest_filled_state_percent": {"Br 4p": 99, "Cd 4d": 1}, "shares_of_the_lowest_empty_state_percent": {"Re 5d": 47, "O 2p": 38, "Br 4p": 2, "the rest": 13}}, "structure": {"cell": {"a": 9.424, "b": 7.355, "c": 9.761, "beta": 117.16}, "sites": [["Cd", "4i", 0.0402, 0, 0.2021], ["Re", "4i", 0.2942, 0, 0.6553], ["O", "4i", 0.122, 0, 0.6768], ["O", "4i", 0.2431, 0, 0.4611], ["O", "8j", 0.0933, 0.3093, 0.2601], ["Br", "4i", 0.2258, 0, 0.0638]], "relaxed_in": "r²SCAN", "starting_structure": "a calculated one from the Alexandria database"}, "ground_state": {"method": "r²SCAN", "program": "our DFT code", "energy_above_hull_meV_per_atom": 10, "magnetic_order": "none"}, "run_times": {"this_property": ["Our DFT code, r²SCAN single point with density of states (14 atoms, 5×5×5 k-mesh, 10×10×10 k-mesh for the density of states): 59 s on 16 vCPUs (Intel Xeon)."]}}